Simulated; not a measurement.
{"formula": "BaMg5", "space_group": "P6/mmm", "property": "plasma frequency and Fermi velocity", "method": {"name": "r²SCAN", "program": "The DFT code and BoltzTraP2 26.3.1", "known_error": "In our tests on 28 metals, its plasma frequencies missed the measured ones by 13% in the median and were mostly too high, most of all in the magnets Fe and FeSn, at 1.7 and 2.6 times the measured."}, "notes": ["BoltzTraP2 interpolated the bands from 270 irreducible k-points. The sums over the Fermi surface are at 300 K, without spin–orbit coupling. The plasma frequency is Drude's, unscreened. All electrons are taken to have one mean free path λ, which isn't calculated. Correlations that make electrons heavier are left out."], "caution": "The crystal's structure or ground state is in some doubt; see the notes after the results.", "values": {"plasma_frequency_eV": 4.23, "rms_fermi_velocity_1e5_m_per_s": 6.02, "resistivity_times_mean_free_path_1e-16_ohm_m2": 17.5, "lowest_plasma_frequency_eV": 3.97, "highest_plasma_frequency_eV": 4.73, "resistivity_times_mean_free_path_along_best_axis_1e-16_ohm_m2": 14.6, "resistivity_times_mean_free_path_along_worst_axis_1e-16_ohm_m2": 19.5}, "structure": {"cell": {"a": 6.32, "c": 5.068}, "sites": [["Ba", "1a", 0, 0, 0], ["Mg", "2c", "1/3", "2/3", 0], ["Mg", "3g", 0.5, 0, 0.5]], "relaxed_in": "r²SCAN", "starting_structure": "a calculated one from the Open Quantum Materials Database"}, "ground_state": {"method": "r²SCAN", "program": "dft", "energy_above_hull_meV_per_atom": 7, "magnetic_order": "none"}, "notes_on_the_results": {"notes": ["The plasma frequency is 3.97 eV in the ab plane and 4.73 along c, with a root mean square of 4.23. On their own k-mesh, these sums have 0.55 states per eV and atom at the Fermi level.", "The resistivity times λ is 19.5 × 10⁻¹⁶ Ω m² in the ab plane and 14.6 along c, with a harmonic mean of 17.5.", "The remaining notes are on the crystal's structure and ground state.", "Learned potentials relaxed some other structures of this formula and put them higher, and DFT didn't calculate them, so one may still be lower."]}, "run_times": {"this_property": ["r²SCAN single point with band energies, 2 runs (6 atoms, 392 k-points): 10 s (bands at 50 k-points) and 12 s (bands at 112 k-points) on 4 vCPUs (AMD EPYC).", "r²SCAN single point with band energies, 3 runs (6 atoms, 392 k-points): from 7 s (bands at 270 k-points) to 9 s (bands at 320 k-points) on 16 vCPUs (AMD EPYC), summing to 25 s.", "BoltzTraP2, band interpolation and Boltzmann transport, 3 runs (6 atoms): from 8 s (5 bands, 50 irreducible k-points) to 12 s (7 bands, 270 irreducible k-points) on 4 vCPUs (AMD EPYC), summing to 28 s.", "Together these used 10 vCPU-minutes."]}}